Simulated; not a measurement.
{"formula": "C14H15N3O", "space_group": "P2_1", "property": "electric field gradients and quadrupole couplings", "method": {"name": "r²SCAN+rVV10", "program": "dft", "known_error": "In our tests on 74 crystals, 83 quadrupole couplings of various elements lay typically 10% from the measured ones, and within 25% four times in five, though small ones can be far off."}, "notes": ["The gradients are for atoms at rest. Vzz is the tensor's principal value of largest size. A coupling is the size of eQVzz/h, for the isotope's tabulated quadrupole moment Q (Stone, IAEA, INDC(NDS)-0833, 2021). A site's number counts its element's sites in the structure's order.", "Our tests had no ²H, and no ¹⁴N in a molecule. Where water or a CH₃, NH₃ or NH₄ group turns, a measured coupling is an average, and can be far smaller.", "The remaining notes are on the crystal's structure and ground state.", "In a crystal of molecules, the gap in r²SCAN+rVV10 was typically 35 to 45% narrower than by G₀W₀ in our tests."], "caution": "Some of these results are doubtful; see the notes after them.", "structure": {"cell": {"a": 4.554, "b": 23.707, "c": 5.616, "beta": 106.26}, "sites": [["C", "2a", -0.0057, 0, 0.4592], ["C", "2a", 0.1432, 0.2615, 0.6421], ["C", "2a", 0.1654, 0.9346, 0.8122], ["C", "2a", 0.1956, 0.2338, 0.8686], ["C", "2a", 0.2333, 0.5472, 0.5711], ["C", "2a", 0.2382, 0.582, 0.3721], ["C", "2a", 0.309, 0.3097, 0.6221], ["C", "2a", 0.2945, 0.8831, 0.2025], ["C", "2a", 0.3258, 0.128, 0.3616], ["C", "2a", 0.4523, 0.5563, 0.7965], ["C", "2a", 0.4144, 0.2548, 0.0742], ["C", "2a", 0.4209, 0.8032, 0.9458], ["C", "2a", 0.4627, 0.6232, 0.4063], ["C", "2a", 0.4708, 0.8309, 0.1717], ["H", "2a", 0.0272, 0.7455, 0.5197], ["H", "2a", 0.0209, 0.4814, 0.7224], ["H", "2a", 0.0675, 0.5775, 0.1936], ["H", "2a", 0.0685, 0.1959, 0.8842], ["H", "2a", 0.1518, 0.4029, 0.0291], ["H", "2a", 0.17, 0.8746, 0.3391], ["H", "2a", 0.2272, 0.0158, 0.5353], ["H", "2a", 0.1426, 0.159, 0.3304], ["H", "2a", 0.2761, 0.4563, 0.3457], ["H", "2a", 0.2693, 0.3309, 0.4443], ["H", "2a", 0.2512, 0.8195, 0.7847], ["H", "2a", 0.4539, 0.5299, 0.9555], ["H", "2a", 0.4775, 0.6507, 0.256], ["H", "2a", 0.4582, 0.9168, 0.279], ["H", "2a", 0.456, 0.2339, 0.252], ["O", "2a", 0.4416, 0.9405, 0.8255], ["N", "2a", 0.0626, 0.4581, 0.3697], ["N", "2a", 0.0741, 0.9029, -0.02], ["N", "2a", 0.3302, 0.0958, 0.1681]], "relaxed_in": "r²SCAN+rVV10", "starting_structure": "a measured one from the Crystallography Open Database"}, "values": {"sites": {"C1": {"Vzz_1e21_V_per_m2": 2.94, "asymmetry": 0.41}, "C2": {"Vzz_1e21_V_per_m2": 2.9, "asymmetry": 0.18}, "C3": {"Vzz_1e21_V_per_m2": 2.57, "asymmetry": 0.17}, "C4": {"Vzz_1e21_V_per_m2": 2.88, "asymmetry": 0.13}, "C5": {"Vzz_1e21_V_per_m2": 2.69, "asymmetry": 0.44}, "C6": {"Vzz_1e21_V_per_m2": 3.91, "asymmetry": 0.07}, "C7": {"Vzz_1e21_V_per_m2": 2.62, "asymmetry": 0.17}, "C8": {"Vzz_1e21_V_per_m2": 2.74, "asymmetry": 0.36}, "C9": {"Vzz_1e21_V_per_m2": 2.94, "asymmetry": 0.51}, "C10": {"Vzz_1e21_V_per_m2": 2.94, "asymmetry": 0.54}, "C11": {"Vzz_1e21_V_per_m2": 3.0, "asymmetry": 0.13}, "C12": {"Vzz_1e21_V_per_m2": 2.76, "asymmetry": 0.12}, "C13": {"Vzz_1e21_V_per_m2": 3.1, "asymmetry": 0.07}, "C14": {"Vzz_1e21_V_per_m2": 2.85, "asymmetry": 0.39}, "H1": {"Vzz_1e21_V_per_m2": 2.9, "asymmetry": 0.06, "isotope": "2H", "quadrupole_coupling_size_MHz": 0.2, "highest_NQR_line_MHz": 0.153}, "H2": {"Vzz_1e21_V_per_m2": 2.64, "asymmetry": 0.05, "isotope": "2H", "quadrupole_coupling_size_MHz": 0.182, "highest_NQR_line_MHz": 0.139}, "H3": {"Vzz_1e21_V_per_m2": 2.61, "asymmetry": 0.05, "isotope": "2H", "quadrupole_coupling_size_MHz": 0.181, "highest_NQR_line_MHz": 0.138}, "H4": {"Vzz_1e21_V_per_m2": 2.88, "asymmetry": 0.07, "isotope": "2H", "quadrupole_coupling_size_MHz": 0.199, "highest_NQR_line_MHz": 0.153}, "H5": {"Vzz_1e21_V_per_m2": 3.3, "asymmetry": 0.22, "isotope": "2H", "quadrupole_coupling_size_MHz": 0.228, "highest_NQR_line_MHz": 0.184}, "H6": {"Vzz_1e21_V_per_m2": 2.69, "asymmetry": 0.08, "isotope": "2H", "quadrupole_coupling_size_MHz": 0.186, "highest_NQR_line_MHz": 0.144}, "H7": {"Vzz_1e21_V_per_m2": 2.68, "asymmetry": 0.04, "isotope": "2H", "quadrupole_coupling_size_MHz": 0.185, "highest_NQR_line_MHz": 0.141}, "H8": {"Vzz_1e21_V_per_m2": 2.81, "asymmetry": 0.07, "isotope": "2H", "quadrupole_coupling_size_MHz": 0.195, "highest_NQR_line_MHz": 0.149}, "H9": {"Vzz_1e21_V_per_m2": 3.09, "asymmetry": 0.24, "isotope": "2H", "quadrupole_coupling_size_MHz": 0.213, "highest_NQR_line_MHz": 0.173}, "H10": {"Vzz_1e21_V_per_m2": 2.82, "asymmetry": 0.07, "isotope": "2H", "quadrupole_coupling_size_MHz": 0.195, "highest_NQR_line_MHz": 0.149}, "H11": {"Vzz_1e21_V_per_m2": 2.9, "asymmetry": 0.06, "isotope": "2H", "quadrupole_coupling_size_MHz": 0.201, "highest_NQR_line_MHz": 0.153}, "H12": {"Vzz_1e21_V_per_m2": 2.7, "asymmetry": 0.08, "isotope": "2H", "quadrupole_coupling_size_MHz": 0.187, "highest_NQR_line_MHz": 0.144}, "H13": {"Vzz_1e21_V_per_m2": 2.84, "asymmetry": 0.06, "isotope": "2H", "quadrupole_coupling_size_MHz": 0.197, "highest_NQR_line_MHz": 0.15}, "H14": {"Vzz_1e21_V_per_m2": 2.68, "asymmetry": 0.07, "isotope": "2H", "quadrupole_coupling_size_MHz": 0.185, "highest_NQR_line_MHz": 0.142}, "H15": {"Vzz_1e21_V_per_m2": 2.88, "asymmetry": 0.06, "isotope": "2H", "quadrupole_coupling_size_MHz": 0.199, "highest_NQR_line_MHz": 0.153}, "O": {"Vzz_1e21_V_per_m2": -12.2, "asymmetry": 0.89, "isotope": "17O", "quadrupole_coupling_size_MHz": 7.54, "highest_NQR_line_MHz": 2.03}, "N1": {"Vzz_1e21_V_per_m2": -9.08, "asymmetry": 0.33, "Vzz_axis": "at 82° to the line to its nearest atom, an H", "isotope": "14N", "quadrupole_coupling_size_MHz": 4.49, "highest_NQR_line_MHz": 3.74}, "N2": {"Vzz_1e21_V_per_m2": -9.5, "asymmetry": 0.25, "Vzz_axis": "at 84° to the line to its nearest atom, an H", "isotope": "14N", "quadrupole_coupling_size_MHz": 4.7, "highest_NQR_line_MHz": 3.81}, "N3": {"Vzz_1e21_V_per_m2": -9.84, "asymmetry": 0.33, "Vzz_axis": "at 58° to its shortest bond (to C)", "isotope": "14N", "quadrupole_coupling_size_MHz": 4.87, "highest_NQR_line_MHz": 4.06}}}, "ground_state": {"method": "r²SCAN+rVV10", "program": "dft", "energy_above_hull_meV_per_atom": 157, "magnetic_order": "none"}, "notes_on_the_results": {"notes": ["By Löwdin's projections, N1's p orbital along the axis of Vzz holds 1.67 electrons, and the two across it 1.23 each on average; N2's p orbital along the axis of Vzz holds 1.67 electrons, and the two across it 1.22 each on average; N3's p orbital along the axis of Vzz holds 1.62 electrons, and the two across it 1.14 each on average. These counts move charge from anions to cations, so they compare only between sites with like neighbours, and to about 0.03 electron. In our tests such counts followed large changes of a gradient, but not always those of about 10%.", "Where the asymmetry is near 1, Vzz's sign and axis say little."]}, "run_times": {"this_property": ["r²SCAN+rVV10 single point with electric field gradients (66 atoms, 60 k-points): 26 s on 16 vCPUs (AMD EPYC).", "r²SCAN+rVV10 single point (66 atoms, 60 k-points): 55 s on 16 vCPUs (Intel Xeon).", "Together these used 22 vCPU-minutes."]}}